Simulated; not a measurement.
{"formula": "BaZrIr", "space_group": "P4/nmm", "property": "plasma frequency and Fermi velocity", "method": {"name": "r²SCAN", "program": "The DFT code and BoltzTraP2 26.3.1", "known_error": "In our tests on 28 metals, its plasma frequencies missed the measured ones by 13% in the median and were mostly too high, most of all in the magnets Fe and FeSn, at 1.7 and 2.6 times the measured."}, "notes": ["BoltzTraP2 interpolated the bands from 1920 irreducible k-points. The sums over the Fermi surface are at 300 K, without spin–orbit coupling. The plasma frequency is Drude's, unscreened. All electrons are taken to have one mean free path λ, which isn't calculated. Correlations that make electrons heavier are left out."], "values": {"plasma_frequency_eV": 2.87, "rms_fermi_velocity_1e5_m_per_s": 2.96, "resistivity_times_mean_free_path_1e-16_ohm_m2": 19.2, "lowest_plasma_frequency_eV": 2.45, "highest_plasma_frequency_eV": 3.05, "resistivity_times_mean_free_path_along_best_axis_1e-16_ohm_m2": 17.4, "resistivity_times_mean_free_path_along_worst_axis_1e-16_ohm_m2": 24.3}, "structure": {"origin_choice": 2, "cell": {"a": 4.685, "c": 7.761}, "sites": [["Ba", "2c", 0.25, 0.25, 0.3593], ["Zr", "2a", 0.75, 0.25, 0], ["Ir", "2c", 0.25, 0.25, 0.8307]], "relaxed_in": "r²SCAN", "starting_structure": "a calculated one from the Alexandria database"}, "ground_state": {"method": "r²SCAN", "program": "dft", "energy_above_hull_meV_per_atom": 89, "magnetic_order": "none"}, "notes_on_the_results": {"notes": ["The plasma frequency is 3.05 eV in the ab plane and 2.45 along c, with a root mean square of 2.87. On their own k-mesh, these sums have 1.02 states per eV and atom at the Fermi level.", "The resistivity times λ is 17.4 × 10⁻¹⁶ Ω m² in the ab plane and 24.3 along c, with a harmonic mean of 19.2."]}, "run_times": {"this_property": ["r²SCAN single point with band energies, 2 runs (6 atoms, 294 k-points): 15 s (bands at 50 k-points) and 18 s (bands at 126 k-points) on 4 vCPUs (Intel Xeon).", "r²SCAN single point with band energies, 7 runs (6 atoms, 294 k-points): from 13 s (bands at 320 k-points) to 30 s (bands at 1,920 k-points) on 16 vCPUs (Intel Xeon), summing to 2.1 min.", "BoltzTraP2, band interpolation and Boltzmann transport, 5 runs (6 atoms, 5 bands): from 3 s (126 irreducible k-points) to 23 s (1,920 irreducible k-points) on 4 vCPUs (AMD EPYC), summing to 38 s.", "Together these used 38 vCPU-minutes."]}}